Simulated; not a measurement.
{"formula": "K2LiPSe4", "space_group": "Fddd", "property": "spin–orbit splittings at the band edges", "method": {"name": "r²SCAN with spin–orbit coupling", "program": "dft", "known_error": "In our tests on 11 semiconductors with no atom heavier than tellurium, r²SCAN's split-off energies were typically 5% under the measured ones (in Carrier and Wei, arXiv:cond-mat/0403409), while its gaps are usually too narrow, and its spin splittings have had only one test against measurement (Sakano et al., arXiv:1205.3005)."}, "notes": ["The bands, and so the gap, were made self-consistent with spin–orbit coupling, with no atom moved.", "The crystal has an inversion, which with time reversal keeps every level twofold, so no band's spins are split.", "Coordinates of k are in the reciprocal axes of the conventional cell.", "The remaining notes are on the crystal's structure and ground state.", "The gap in r²SCAN+rVV10 is typically 20 to 30% too narrow, by our tests."], "values": {"r²SCAN_gap_without_the_coupling_eV": 1.84, "r²SCAN_gap_with_the_coupling_eV": 1.84, "valence_top_at": "Γ", "conduction_bottom_at": "near k = (0.42, 0, 0)", "valence_spin_splitting_meV": 0, "valence_spin_splitting_coefficient_α_eV_Å": 0, "conduction_spin_splitting_meV": 0, "conduction_spin_splitting_coefficient_α_eV_Å": 0}, "structure": {"origin_choice": 2, "cell": {"a": 5.917, "b": 13.046, "c": 24.065}, "sites": [["K", "16g", 0.125, 0.125, 0.3077], ["Li", "8a", 0.125, 0.125, 0.125], ["P", "8b", 0.125, 0.125, 0.625], ["Se", "32h", 0.0856, 0.2749, 0.8221]], "relaxed_in": "r²SCAN+rVV10", "starting_structure": "a calculated one from the Alexandria database"}, "ground_state": {"method": "r²SCAN+rVV10", "program": "dft", "energy_above_hull_meV_per_atom": 62, "magnetic_order": "none"}, "notes_on_the_results": {"notes": ["Without the coupling, neither edge is a threefold level that lies clear of the other bands, so no split-off energy is given."]}, "run_times": {"this_property": ["r²SCAN single point, 2 runs (16 atoms): 10 s (20 k-points) and 43 s (120 k-points) on 4 vCPUs (Intel Xeon).", "r²SCAN single point with band energies, 2 runs (16 atoms, 20 k-points): 10 s (bands at 42 k-points) and 12 s (bands at 28 k-points) on 16 vCPUs.", "r²SCAN single point with band energies (16 atoms, 20 k-points, bands at 15 k-points): 22 s on 4 vCPUs (Intel Xeon).", "r²SCAN+SOC single point with band energies (16 atoms, 20 k-points, with a search for the band edges over many further k-points): 40 s on 16 vCPUs (Intel Xeon).", "Together these used 22 vCPU-minutes."]}}